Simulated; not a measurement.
{"formula": "Ba4Bi3ScO12", "space_group": "Im-3m", "property": "Bader charges", "method": {"name": "r²SCAN, with Bader's analysis of the density", "program": "our DFT code", "known_error": "In our tests on over 100 crystals, our DFT code's and VASP's mean charges of an element differed by 0.01 e in the median, and by about 0.3 e at most, in perchlorates, where our DFT code's match a calculation with all the electrons."}, "notes": ["Sites are numbered by element in the order of the structure's list, and are given only where an element's atoms differ by 0.05 e or more.", "A Bader charge is not an oxidation state: in a salt it's usually smaller, and in an alloy it also counts how the atoms share the space.", "Our own script averages the atoms' charges, and gives any maximum of the density on a bond between two like atoms of a non-metal or metalloid to those atoms.", "Electrons between the atoms, as in an electride, count as an atom's unless the density has a maximum there.", "The values leave out spin–orbit coupling."], "caution": "The crystal's structure or ground state is in some doubt; see the notes after the results.", "structure": {"cell": {"a": 8.571}, "sites": [["Ba", "8c", 0.25, 0.25, 0.25], ["Bi", "6b", 0, 0.5, 0.5], ["Sc", "2a", 0, 0, 0], ["O", "12d", 0.25, 0, 0.5], ["O", "12e", 0.2476, 0, 0]], "relaxed_in": "r²SCAN", "starting_structure": "a calculated one from the Alexandria database"}, "values": {"mean_charges_e": {"Ba": 1.6, "Bi": 2.36, "Sc": 2.1, "O": -1.3}, "charges_of_unlike_sites_e": {"O1": -1.27, "O2": -1.33}, "mean_basin_volumes_Å3": {"Ba": 23.6, "Bi": 13.2, "Sc": 8.5, "O": 14.4}}, "ground_state": {"method": "r²SCAN", "program": "our DFT code", "energy_above_hull_meV_per_atom": 47, "magnetic_order": "none"}, "notes_on_the_results": {"notes": ["The remaining notes are on the crystal's structure and ground state.", "By the formula's charges, its Bi has a partly filled s shell, so in the real crystal those ions may split into two valences and open a gap. In our tests BaBiO₃, SrBiO₃ and BiO₂ were metals with one Bi site, but had gaps in lower forms with two."]}, "run_times": {"this_property": ["Our DFT code, r²SCAN single point with Bader charges (20 atoms, 7×7×7 k-mesh): 60 s on 4 vCPUs (Intel Xeon)."]}}